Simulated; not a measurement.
{"formula": "SnS2", "space_group": "P-3m1", "property": "point defect", "of": {"defect": "Er on Sn's site"}, "method": {"name": "r²SCAN+rVV10 supercell at one k-point, searched from several starting structures in PBEsol, corrected for its size, and set against HSE06's band edges, with the 4f electrons of Er held in the core, as many as Er³⁺ has", "program": "VASP 6.6.1, with our DFT code for the band edges and the permittivity, and pydefect 0.10.1 for the correction", "known_error": "This sort of defect wasn't checked systematically, but donors' levels deeper than 0.1 eV were 0.4 eV from measured ones on average, and anion vacancies' 0.6 eV; any level at which the 4f shell of Er gains or loses an electron is missing, and so is any charge that needs one; formation energies were 0.5 eV off for Schottky and Frenkel pairs, nearly all in halides, and a like calculation of neutral oxygen vacancies was 0.8 eV off."}, "notes": ["Charges from +1 to −1 were calculated, in a supercell of 54 atoms whose images lie 11.0 Å apart. There, at one mean-value k-point, away from Γ, VASP relaxed eleven defect structures with PBEsol, and then, with r²SCAN+rVV10, the best at each charge that the defect held. A relaxation stops, often at its first step in the second functional, once it is predicted to gain under 4 meV more in the first or 8 meV in the second, and that gain is counted. One that runs out of steps may have up to 50 meV left. The size correction (after Kumagai and Oba) uses a static permittivity of 5.6 to 17.0 by axis.", "The 4f electrons of Er are held in the core, so any band edge, level or trapping that they would bring is left out.", "This Er has no valence electron left to give once the defect's charge is −1, so at +1 the further holes are on the host's atoms, some of which may have formed a new bond. Only the nearest neighbours are listed, so longer bonds may be left out.", "The remaining notes are on the crystal's structure and ground state.", "The gap in r²SCAN+rVV10 is typically 20 to 30% too narrow, by our tests."], "caution": "Some of these results are doubtful; see the notes after them.", "values": {"host_band_gap_eV": 2.32, "stable_charges": [1, -1], "transition_levels": [{"charges": "+1/-1", "above_valence_band_eV": 0.69, "below_conduction_band_eV": 1.63}], "formation_energy_with_fermi_level_at_valence_band_top_eV": {"+1": 1.04, "0": 1.88, "-1": 2.43}, "formation_energy_with_fermi_level_in_mid_gap_eV": 1.27, "growth_for_these_energies": {"favours_the_defect": "most", "chemical_potentials_from_elements_at_0_K_eV": {"Er": -6.0, "Sn": -1.49}, "in_equilibrium_with": ["solid ErS₂ from the Materials Project"]}}, "structure": {"cell": {"a": 3.661, "c": 5.965}, "sites": [["Sn", "1a", 0, 0, 0], ["S", "2d", "1/3", "2/3", 0.2455]], "relaxed_in": "r²SCAN+rVV10", "starting_structure": "a calculated one from the Materials Project"}, "ground_state": {"method": "r²SCAN+rVV10", "program": "our DFT code", "energy_above_hull_meV_per_atom": 0, "magnetic_order": "none"}, "notes_on_the_results": {"notes": ["Aligned by the mean electrostatic potential, HSE06's valence-band top lies 0.39 eV below r²SCAN+rVV10's, and its conduction-band bottom 0.19 eV above r²SCAN+rVV10's, whose gap is 1.74 eV with the supercell's settings. These values leave out spin–orbit coupling, which hardly changes the ground state's gap. Unless it is said below, a deep level stays put while those edges move, so its depth changes by that edge's shift.", "With r²SCAN+rVV10, VASP also ran the states that are stable or nearly so in a larger supercell, of 108 atoms whose images lie 14.0 Å apart, but at a charge of 0, a carrier that was held in the first cell didn't stay localised there. So they all keep the first cell's energies, of which that state's is less sure than usual.", "The level (+1/−1) takes more than one electron at once (negative U), and there the charge 0 lies 0.14 eV higher.", "At a charge of −1, it has 6 S at 2.69 Å, where Sn had 6 S at 2.57 Å. At a charge of +1, it has 6 S at 2.58 to 2.80 Å, where Sn had 6 S at 2.57 Å, and lies 0.5 Å off the site, and 2 S atoms have moved 0.8 Å off their sites.", "The following capture's numbers are only for information, and aren't settled, since a carrier didn't stay localised in the larger supercell. At a charge of 0 the defect can capture an electron from the conduction-band bottom, which frees 1.77 eV. The atoms then move, by 1.0 amu^½ Å in mass-weighted distance, and give 0.19 eV to phonons, so the emission peaks at 1.58 eV. Of that relaxation, 0.14 eV is the correction for the cell's size, mostly for the ions' polarisation beyond it. The motion and its forces are only those within the cell. They relax too little within the cell for the phonons' energy to be told from noise, but by a classical estimate the band is 0.24 eV wide at half its height at 300 K. As it came, that energy is 30 meV, for a Huang–Rhys factor of 6.5, which is only for information. The two states' parabolas cross 3.2 eV up, which is the classical barrier to capture without light. Any error in HSE06's gap passes into these energies. This capture is at the level (0/−1), 0.55 eV above the valence-band top and 1.77 eV below the conduction-band bottom. That isn't among the levels above, since the state at a charge of 0 misses being stable by 0.14 eV where it comes nearest. In that state, with one unpaired electron and 62% of the atoms' spin on six S, it has 6 S at 2.67 Å, where Sn had 6 S at 2.57 Å."]}, "run_times": {"this_property": ["Our DFT code, r²SCAN single point, 2 runs (3 atoms): 4 s (196 k-points) and 5 s (700 k-points) on 4 vCPUs (AMD EPYC).", "Our DFT code, r²SCAN single point with band energies, 4 runs (3 atoms): from 3 s (196 k-points, bands at 32 k-points) to 4 s (288 k-points, bands at 4 k-points) on 4 vCPUs (AMD EPYC), summing to 15 s.", "Our DFT code, HSE06 single point with band energies (3 atoms, 196 k-points, bands at 6 k-points): 25 s on 16 vCPUs (AMD EPYC).", "Our DFT code, r²SCAN DFPT Γ-point phonons, permittivity and Born charges with their ground state (3 atoms, 243 k-points, 243-point k-mesh for the density and further k-points of its own for the field's response): 14 s on 4 vCPUs (AMD EPYC).", "pydefect, finite-size charge corrections, 18 runs: 2 to 7 s each on 4 vCPUs (AMD EPYC), summing to 53 s.", "Its runs, timed or not, include those on the perfect crystal, and any on an element, but not those behind its hull of competing phases."]}}